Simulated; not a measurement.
{"property": "binding energies and charge levels of a defect pair", "host": "zinc-blende InP", "formula": "InP", "space_group": "F-43m", "defect": "Mg on a site of In next to O on a site of P", "symbol": "Mg_In–O_P", "method": "The defects' values and the gaps are calculated by DFT, and not measured. The main ones are the hybrid HSE06's, with r²SCAN's beside them where those were obtained. The program is the DFT code, a plane-wave PAW code, at 420 eV, with one mean-value k-point in each supercell. In every functional the cell is held at r²SCAN's lattice, and the host's sites and the distances between them are r²SCAN's. At each charge r²SCAN relaxed many starts in the small cell (sites, bonds made or broken, spins and random moves), and the best of those in the main cell. HSE06 then relaxed the best few at the charges that might be stable, with further starts where a carrier might settle on one atom. In the main cell the lowest states' energies add r²SCAN's change from that k-point to a 2×2×2 mesh. Charged cells have Kumagai and Oba's correction (Phys. Rev. B 89, 195205), by our own code, with the static permittivity. Band edges are the perfect crystal's in the same functional, a hybrid's from a coarse mesh plus r²SCAN's change to a fine one, and they aren't shifted to the measured gap. As a check of the size, r²SCAN's lowest structures were relaxed again in the large cell. There is no spin–orbit coupling, dispersion term or vibrational energy. Each run's spin is collinear and fixed. Open shells with no net spin were tried only on dangling bonds in a covalent crystal, or where some moments had turned over by themselves. Holes on separate anions were mostly tried only with parallel spins, so their net spin is undecided.", "known_error": "Against 60 measured levels of pairs, most of them in Si and none a deep one in an oxide, this method's HSE06 missed by 0.09 eV on average and by at most 0.42, so close levels or spins may be in the wrong order, and 14 of the 60 came out metastable or at or beyond a band's edge. Against 18 measured binding energies HSE06 missed by 0.21 eV on average and by at most 0.74, nearly always binding too strongly. Other functionals' values weren't checked against measurements. Levels in wide-gap oxides and nitrides are probably less sure, since they move with the share of exact exchange. The large cell moved about 95% of r²SCAN's levels and bindings by 0.09 eV or less, though it tends to move a layered host's further. Searching 61 defects again, with three times the random moves, found a lower state in HSE06 for 5 of them, by 0.2 to 0.5 eV, and at 7 of 183 stable charges.", "definitions": "The two parts are nearest neighbours of their kinds of site, and an interstitial lies beside its partner or on an atom beside it. A binding energy is the separate parts' energy less the pair's, so it's positive where they attract. At a fixed charge the parts share it in the cheapest way that their counted states allow, which may leave a hole (h⁺) or an electron (e⁻) to the crystal. At a given Fermi level each has its own stable charge, and electrons come and go at that level. A neutral defect is the lowest of its neutral state and its charged ones with their carriers given to the crystal, at the band's edge or self-trapped. Each charge has the lowest sites, shape and spin that were found for it, so a level may join states on unlike sites. Levels are thermodynamic. Stable charges, structures and unlabelled values are HSE06's. A level at or just beyond an edge is of a localised state, and may lie inside the real gap, above all where HSE06's is too narrow. Another functional's values are for the same charges, from its own valence band, and may lie outside its own gap. They're left out where no such state was obtained in it, or its lowest isn't counted. A state isn't counted if a carrier has over 30% of its weight spread on the far half of the atoms, so shallow, hydrogen-like levels are missing, and such a donor or acceptor shows as charged across the gap. Nor is one in which the host breaks down at an extreme charge, by joining its anions with more holes than the parts bring or by further atoms leaving their sites, though most that have a milder charge's shape do count, as do most pairs with v_O at +2. Such states weren't searched in full. A state's energy is its cell's less the perfect cell's, with its electrons exchanged at the valence band's top and no reservoir for its atoms. Its nearest atoms are in Å from its middle. An atom's moment is the spin in its share of the cell, which can be a neighbour's dangling bond's. A small v is a vacancy.", "notes_with_values_in_HSE06_unless_they_name_another_method": [], "band_gap_eV": {"HSE06": 1.35, "r2SCAN": 1.03}, "binding_energies": {"at_fixed_charge": [{"reaction": "Mg_In(-1) + O_P(+1) → Mg_In–O_P(0)", "binding_eV": {"HSE06": 0.91, "r2SCAN": 0.87, "r2SCAN_in_the_large_cell": 0.87}}], "by_fermi_level_in_HSE06": [{"fermi_level": "the valence band's top", "reaction": "Mg_In(-1) + O_P(+1) → Mg_In–O_P(0)", "binding_eV": {"HSE06": 0.91}}, {"fermi_level": "mid-gap", "reaction": "Mg_In(-1) + O_P(+1) → Mg_In–O_P(0)", "binding_eV": {"HSE06": 0.91}}, {"fermi_level": "the conduction band's bottom", "reaction": "Mg_In(-1) + O_P(0) → Mg_In–O_P(0) + e⁻", "binding_eV": {"HSE06": 0.7}}], "between_neutral_defects_in_HSE06": {"binding_eV": {"HSE06": 2.05}, "with_their_carriers_in_the_crystal": ["Mg_In(-1)"]}, "further_apart_in_r2SCAN": {"charge": 0, "about": "Some pairings beyond nearest neighbours, on the nearest pair's kinds of site, each relaxed once at its spin, with no search. A negative energy means that it's bound more strongly.", "pairings": [{"sites_apart_Å": 4.9, "energy_above_the_nearest_pair_eV": {"r2SCAN": 0.67}}]}}, "stable_charges_in_HSE06": [0], "charge_transition_levels": [], "parts_alone": {"Mg_In": {"stable_charges_in_HSE06": [-1], "charge_transition_levels": []}, "O_P": {"stable_charges_in_HSE06": [1, 0], "charge_transition_levels": [{"transition": "(+1/0)", "above_valence_band_eV": {"HSE06": 1.14, "r2SCAN": 0.87, "r2SCAN_in_the_large_cell": 0.86}, "below_conduction_band_in_HSE06_eV": 0.21}], "levels_at_or_just_beyond_an_edge_in_HSE06": [{"transition": "(0/-1)", "above_valence_band_eV": {"HSE06": 1.43, "r2SCAN": 1.14, "r2SCAN_in_the_large_cell": 1.12}, "below_conduction_band_in_HSE06_eV": -0.08}]}}, "states": [{"method": "HSE06, with r²SCAN's change to the finer mesh in its energy", "charge": 2, "stable_for_fermi_levels_eV": null, "net_spin_μB": 0, "structure": "One Mg lies 0.53 Å from a 4-fold site of In, with 1 O at 1.85 Å and 3 P at 2.43 to 3.05 Å. One O lies between the sites, with 1 P at 1.58 Å and 1 Mg at 1.85 Å. A 4-fold site of P is empty, 2.92 Å from the Mg and 2.66 Å from the O. Those two atoms are 1.85 Å apart.", "energy_eV": {"HSE06": 3867.893}, "of_which_Kumagai_Oba_correction_eV": 0.232}, {"method": "HSE06, with r²SCAN's change to the finer mesh in its energy", "charge": 1, "stable_for_fermi_levels_eV": null, "net_spin_μB": 1, "structure": "One Mg lies 0.46 Å from a 4-fold site of In, with 1 O at 1.85 Å and 3 P at 2.46 to 3.16 Å. One O lies between the sites, with 1 P at 1.58 Å and 1 Mg at 1.85 Å. A 4-fold site of P is empty, 2.61 Å from the Mg and 2.66 Å from the O. Those two atoms are 1.85 Å apart. Its largest moments, in μB, are 0.41 on In.", "energy_eV": {"HSE06": 3868.611}, "of_which_Kumagai_Oba_correction_eV": 0.03}, {"method": "HSE06, with r²SCAN's change to the finer mesh in its energy", "charge": 0, "stable_for_fermi_levels_eV": [0.0, 1.35], "net_spin_μB": 0, "structure": "One Mg lies 0.48 Å from a 4-fold site of In, with 1 O at 2.12 Å and 3 P at 2.60 Å. One O lies on a 4-fold site of P, with 1 Mg at 2.12 Å and 3 In at 2.34 to 2.35 Å. Those two atoms are 2.12 Å apart.", "energy_eV": {"HSE06": 3867.473}, "of_which_Kumagai_Oba_correction_eV": 0, "nearest_atoms": ["Mg 0.61 0.61 -0.61", "O -0.61 -0.61 0.61", "In 0.77 -1.95 1.95", "In -1.96 0.77 1.95", "In -1.96 -1.95 -0.78", "P 2.25 2.26 0.54", "P 2.25 -0.54 -2.26", "P -0.54 2.26 -2.26"]}, {"method": "HSE06, with r²SCAN's change to the finer mesh in its energy", "charge": -1, "stable_for_fermi_levels_eV": null, "net_spin_μB": 1, "structure": "One Mg lies 0.46 Å from a 4-fold site of In, with 1 O at 2.08 Å and 3 P at 2.60 Å. One O lies on a 4-fold site of P, with 1 Mg at 2.08 Å and 3 In at 2.30 to 2.31 Å. Those two atoms are 2.08 Å apart. Its largest moments, in μB, are 0.10 on O, 0.10 on In, 0.10 on In and 0.10 on In.", "energy_eV": {"HSE06": 3868.992}, "of_which_Kumagai_Oba_correction_eV": 0.133}, {"method": "HSE06, with r²SCAN's change to the finer mesh in its energy", "charge": -2, "stable_for_fermi_levels_eV": null, "net_spin_μB": 0, "structure": "One Mg lies 0.40 Å from a 4-fold site of In, with 1 O at 1.95 Å and 3 P at 2.54 to 2.66 Å. One O lies 0.85 Å from a 4-fold site of P, with 1 Mg at 1.95 Å and 2 In at 2.08 to 2.20 Å. Those two atoms are 1.95 Å apart. Of the host's other atoms, these have drawn together: In–In from 4.18 to 3.07 Å.", "energy_eV": {"HSE06": 3870.633}, "of_which_Kumagai_Oba_correction_eV": 0.447}], "search": {"charges_tried": [-2, -1, 0, 1, 2], "r2SCAN_relaxations_in_the_small_cell": 234, "r2SCAN_relaxations_in_the_main_cell": 25, "HSE06_relaxations": 7}, "host_crystal": {"lattice": "relaxed in r²SCAN", "primitive_cell_Å": ["2.9536 -2.9536 0.0000", "-2.9536 0.0000 -2.9536", "2.9536 2.9536 0.0000"], "atoms_Å": ["In 0.0000 0.0000 0.0000", "P 1.4768 -1.4768 -1.4768"], "static_permittivity_in_r2SCAN_xx_yy_zz": [12.7, 12.7, 12.7], "supercells": {"small": {"atoms": 64, "nearest_image_Å": 11.8}, "main": {"atoms": 216, "nearest_image_Å": 17.7, "matrix": [[-3, -6, -3], [-3, 0, 3], [-3, 0, -3]], "k_point": [0.23, -0.23, -0.25]}, "large": {"atoms": 512, "nearest_image_Å": 23.6}}}, "run_times": ["search of many r²SCAN relaxations, four at a time, in the small cell, 9 runs (64 atoms): 757 to 2,867 s each on 16 vCPUs (AMD EPYC).", "r²SCAN relaxation, in the main cell, 27 runs: 4 to 13 s each on one H100.", "HSE06 band edges, in the primitive cell (2 atoms): 10 s on 32 vCPUs (AMD EPYC).", "r²SCAN band edges, in the primitive cell, 2 runs (2 atoms): 5 to 24 s each on 32 vCPUs (AMD EPYC).", "HSE06 relaxation, in the main cell, 8 runs: 12 to 45 s each on one H100.", "r²SCAN single point, in the main cell on 2×2×2 k-points, 14 runs: 8 to 16 s each on one H100.", "r²SCAN single point, in the main cell, 6 runs: 4 to 7 s each on one H100.", "r²SCAN relaxation, in the large cell, 3 runs: 12 to 36 s each on one H100."]}